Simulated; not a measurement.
{"formula": "Mg7FeSi4O16", "space_group": "P-1", "property": "dielectric response", "method": {"name": "r²SCAN+U (U = 2.5 eV on Fe) finite displacements for the vibrations and the Born charges, by forces and Berry phases, and HSE06 perturbation theory for the electronic permittivity, at 0 K, in its magnetic order", "program": "dft", "known_error": "In our tests of this method on magnetic insulators in which HSE06 gave a value, most of them with a U, the electronic permittivity was typically 5% from the measured one (12 crystals, whose mean errors reached 10%), and the static one typically 7% (15, many measured at room temperature, whose mean errors reached 21%)."}, "notes": ["The indices and the reflectance, at normal incidence, hold well below the gap and above the vibrations, and the polarisability is by Clausius and Mossotti's relation. A single permittivity is a mean over directions, and the single index and the reflectance follow from the mean electronic permittivity. The principal indices are listed lowest first, and the birefringence is their spread.", "Tensors have x along a and y in the plane of a and b, and a Born tensor is that of the atom at its site's listed position, with a row for each direction of the field. An element's sites are numbered in the structure's order.", "The listed frequencies are harmonic, at Γ and transverse, with each degenerate set given once. Stability away from Γ wasn't calculated.", "The remaining notes are on the crystal's structure and ground state.", "In our tests on oxides, the gap in r²SCAN with a U missed measured ones by 0.5 eV on average, and was about as often too wide as too narrow.", "r²SCAN+U can choose the wrong magnetic order, or give one to a crystal that really has none."], "caution": "Some of these results are doubtful; see the notes after them.", "values": {"static_permittivity": 7.05, "electronic_permittivity": 2.77, "ionic_permittivity": 4.28, "refractive_index": 1.66, "principal_refractive_indices": [1.64, 1.667, 1.688], "birefringence": 0.048, "reflectance_below_the_gap": 0.062, "electronic_polarisability_Å3_per_formula_unit": 25.9, "static_permittivity_tensor": [[6.99, 0.12, 0], [0.12, 6.9, 0.15], [0, 0.15, 7.28]], "electronic_permittivity_tensor": [[2.85, 0.01, 0.01], [0.01, 2.78, 0.02], [0.01, 0.02, 2.69]], "born_charges_e": [{"site": "Mg1", "mean": 2.01, "tensor": [[2.23, 0, 0], [0.14, 2.0, -0.22], [-0.08, -0.27, 1.79]]}, {"site": "Mg2", "mean": 2.02, "tensor": [[2.23, 0, 0.02], [-0.14, 2.0, 0.25], [-0.08, 0.27, 1.82]]}, {"site": "Mg3", "mean": 2.0, "tensor": [[2.13, 0, 0.04], [-0.15, 2.19, -0.26], [0.11, -0.25, 1.68]]}, {"site": "Mg4", "mean": 2.14, "tensor": [[2.01, -0.04, -0.04], [0.02, 2.09, -0.05], [0.1, -0.03, 2.33]]}, {"site": "Mg5", "mean": 2.12, "tensor": [[1.93, 0.03, 0.01], [0.02, 2.08, 0.05], [-0.09, 0.03, 2.36]]}, {"site": "Fe", "mean": 2.07, "tensor": [[2.39, 0.02, -0.08], [0.21, 2.1, 0.39], [0.05, 0.42, 1.71]]}, {"site": "Si1", "mean": 2.91, "tensor": [[3.32, 0.12, 0.06], [-0.07, 2.92, 0.09], [-0.05, 0.08, 2.49]]}, {"site": "Si2", "mean": 2.9, "tensor": [[3.08, -0.01, 0.01], [0, 2.93, 0.01], [0.02, -0.02, 2.7]]}, {"site": "O1", "mean": -1.76, "tensor": [[-1.71, -0.14, -0.04], [-0.16, -1.69, 0.02], [-0.06, 0.01, -1.87]]}, {"site": "O2", "mean": -1.74, "tensor": [[-1.7, -0.09, -0.03], [-0.09, -1.82, 0.2], [-0.01, 0.16, -1.69]]}, {"site": "O3", "mean": -1.76, "tensor": [[-1.64, 0.01, 0.07], [0.13, -2.03, -0.25], [0.12, -0.24, -1.6]]}, {"site": "O4", "mean": -1.79, "tensor": [[-2.4, 0.01, -0.02], [0, -1.51, -0.01], [-0.01, 0.01, -1.46]]}, {"site": "O5", "mean": -1.83, "tensor": [[-2.5, 0.1, 0.09], [0.14, -1.61, -0.11], [0.08, -0.09, -1.37]]}, {"site": "O6", "mean": -1.75, "tensor": [[-1.62, -0.04, -0.08], [-0.11, -1.98, -0.25], [-0.11, -0.23, -1.66]]}, {"site": "O7", "mean": -1.76, "tensor": [[-1.65, 0, 0.07], [0, -1.57, -0.02], [0.13, 0, -2.07]]}, {"site": "O8", "mean": -1.75, "tensor": [[-1.62, 0.05, -0.09], [0.1, -1.95, 0.23], [-0.11, 0.24, -1.67]]}], "infrared_active_frequencies_cm-1": [96, 136, 153, 190, 198, 210, 251, 257, 268, 272, 279, 288, 292, 297, 307, 327, 344, 351, 368, 376, 382, 401, 407, 413, 420, 441, 467, 469, 477, 485, 488, 505, 509, 524, 528, 588, 619, 833, 834, 871, 881, 914, 948, 968, 977], "permittivity_that_each_adds": [0.0, 0.02, 0.01, 0.01, 0.01, 0.01, 0.05, 0.18, 0.03, 0.02, 0.04, 0.17, 0.3, 0.02, 0.13, 0.09, 0.21, 0.34, 0.44, 0.19, 0.14, 0.33, 0.11, 0.09, 0.17, 0.09, 0.01, 0.06, 0.05, 0.1, 0.07, 0.05, 0.05, 0.03, 0.02, 0.09, 0.01, 0.02, 0.01, 0.15, 0.18, 0.0, 0.09, 0.06, 0.03], "other_optical_frequencies_cm-1": [167, 182, 185, 215, 226, 233, 251, 273, 309, 316, 320, 323, 329, 340, 351, 357, 375, 383, 408, 419, 435, 440, 540, 574, 577, 587, 598, 624, 824, 836, 856, 863, 888, 925, 952, 969], "highest_polar_longitudinal_frequency_cm-1": 1068}, "measured": ["Measured on Mg1.750Fe0.250SiO4 (alloy, olivine, Pnma): refractive index 1.6921 (single crystal, at 589 nm, greatest principal value, natural crystal, Fe includes minor Mn, Abbe crystal refractometer).", "Measured on Mg1.750Fe0.250SiO4 (alloy, olivine, Pnma): refractive index 1.6726 (single crystal, at 589 nm, middle principal value, natural crystal, Fe includes minor Mn, Abbe crystal refractometer).", "Measured on Mg1.750Fe0.250SiO4 (alloy, olivine, Pnma): refractive index 1.6562 (single crystal, at 589 nm, least principal value, natural crystal, Fe includes minor Mn, Abbe crystal refractometer)."], "structure": {"cell": {"a": 4.771, "b": 5.98, "c": 10.219, "alpha": 89.87, "beta": 89.87, "gamma": 89.7}, "sites": [["Mg", "1a", 0, 0, 0], ["Mg", "1c", 0, 0.5, 0], ["Mg", "1f", 0.5, 0, 0.5], ["Mg", "2i", 0.0095, 0.7494, 0.2757], ["Mg", "2i", 0.493, 0.7506, 0.7784], ["Fe", "1h", 0.5, 0.5, 0.5], ["Si", "2i", 0.0721, 0.2463, 0.4035], ["Si", "2i", 0.4261, 0.2499, 0.9064], ["O", "2i", 0.2107, 0.2469, 0.5519], ["O", "2i", 0.2146, 0.4621, 0.3315], ["O", "2i", 0.2255, 0.029, 0.3367], ["O", "2i", 0.2348, 0.7502, 0.0909], ["O", "2i", 0.2676, 0.7542, 0.5954], ["O", "2i", 0.277, 0.0338, 0.8372], ["O", "2i", 0.2773, 0.249, 0.0531], ["O", "2i", 0.2779, 0.4679, 0.8376]], "relaxed_in": "r²SCAN+U (U = 2.5 eV on Fe)", "starting_structure": "a calculated one from the Materials Project"}, "ground_state": {"method": "r²SCAN+U", "program": "dft", "energy_above_hull_meV_per_atom": 1, "magnetic_order": "ferromagnetic", "kind_of_order_is_decided_in_this_method": false}, "notes_on_the_results": {"notes": ["Those differ slightly, which adds to the error of any difference between the runs, and can by itself fail a check.", "Perturbation theory here doesn't take r²SCAN with spin, so the electronic permittivity is HSE06's, on the same structure. The field's k-mesh was a little too coarse. So HSE06's response is corrected by half of the change that PBEsol+U shows from that mesh to a converged one, since HSE06's electronic permittivity changed by about that share in our tests. Uncorrected, the mean electronic permittivity is 2.77.", "Of the 4.28 that the ions add to the mean permittivity, 0.44 comes from the vibration at 368 cm⁻¹ (kinetic energy 58% Mg and 34% O). The lowest vibration that adds 0.1 or more is at 257 cm⁻¹ (36% Mg, 35% O, 18% Fe and 11% Si), and adds 0.18. The polar vibrations' mean frequency, weighted by what each adds and taken over inverse squares, is 373 cm⁻¹. That leaves out those under 251 cm⁻¹, which together add only 0.06.", "The lowest optical vibration's kinetic energy is 35% O, 29% Mg, 19% Fe and 17% Si, and the highest one's 53% O and 46% Si.", "The structure's symmetry forbids piezoelectricity.", "For comparison, the crystal was relaxed again and calculated wholly in PBEsol, with a U of 3.5 eV on Fe. Its volume there is 0.5% larger. Its gap on the k-mesh is then 3.18 eV. That gives a mean electronic permittivity of 3.02 and a static one of 7.51, with the lowest vibration at 93 cm⁻¹. That relaxation, and any run in PBEsol with phonons or Berry phases, count in this record's times, but not in its values.", "The remaining notes are on the crystal's structure and ground state.", "The magnetic order is undecided, since the lowest states are too close to rank with confidence.", "The gap depends on the order: in r²SCAN+U and on the same k-points, another state, with opposed spins and no net moment, has a gap that is 0.10 eV wider."]}, "run_times": {"this_property": ["r²SCAN+U finite-difference Γ-point phonons with their ground state (28 atoms, 32 k-points, spin-polarised): 30 min on 16 vCPUs (Intel Xeon).", "r²SCAN+U single point with Berry-phase polarisation, 85 runs (28 atoms, 60 k-points, spin-polarised): 21 s to 1.9 min each on 16 vCPUs, summing to 71 min.", "HSE06 single point (28 atoms, 12 k-points, spin-polarised): 3.1 min on 16 vCPUs (AMD EPYC).", "HSE06 DFPT permittivity and Born charges with their ground state (28 atoms, 12 k-points, spin-polarised): 11 min on 32 vCPUs (Intel Xeon).", "PBEsol+U single point, 4 runs (28 atoms, spin-polarised): from 13 s (32 k-points) to 40 s (128 k-points) on 16 vCPUs, summing to 92 s.", "PBEsol+U search for the lowest filling of the orbitals (28 atoms, 12 k-points, spin-polarised, light settings): 36 s on 4 vCPUs (Intel Xeon).", "PBEsol+U single point with band energies, 4 runs (28 atoms, 128 k-points, spin-polarised): from 20 s (bands at 29 k-points) to 73 s (bands at 139 k-points) on 16 vCPUs, summing to 3.1 min.", "PBEsol+U DFPT permittivity and Born charges with their ground state (28 atoms, 12 k-points, spin-polarised): 2.3 min on 16 vCPUs (Intel Xeon).", "PBEsol+U DFPT permittivity and Born charges with their ground state (28 atoms, 32 k-points, further k-points of its own for the field's response, spin-polarised): 7.0 min on 16 vCPUs (Intel Xeon).", "PBEsol+U relaxation (28 atoms, 32 k-points, spin-polarised, 5 steps): 22 s on 16 vCPUs (Intel Xeon).", "PBEsol+U DFPT Γ-point phonons, permittivity and Born charges with their ground state (28 atoms, 32 k-points, 32-point k-mesh for the field's response in a reduced basis, spin-polarised): 46 min on 16 vCPUs (Intel Xeon).", "Together these used 50 vCPU-hours."]}}